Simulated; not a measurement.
{"formula": "Tl2PbCu(NO2)6", "space_group": "Fmmm", "property": "lattice thermal conductivity", "of": {"temperature_K": 600}, "method": {"name": "the phonons' Boltzmann equation with three-phonon, four-phonon and isotope scattering but none by spins, and wave-like tunnelling between branches, on forces from r²SCAN", "program": "The DFT code, phono3py 4.13 and FourPhonon 1.3, with our own scripts for the force constants", "known_error": "In our tests near 300 K, some in PBEsol, crystals that were too anharmonic for this method or had imaginary modes came out at 0.3 to 4 times the measured value."}, "notes": ["The forces are those of the ferromagnetic state that was calculated, at 0 K. Heat that the spins carry is left out, and so is their scattering of phonons. That scattering would lower the lattice's part, above all where the spins are disordered. In our test at 300 K, MnF₂, MnO and MnTe, and NiO and Fe₂O₃ with a U, came out at 0.7 to 1.4 times their measured conductivities, but Cr₂O₃ at 3.4 times.", "Wavevectors q are in the reciprocal axes of the conventional cell.", "The vibrations are calculated without spin–orbit coupling, which can shift them with such heavy atoms.", "The remaining notes are on the crystal's structure and ground state.", "r²SCAN can choose the wrong magnetic order, or give one to a crystal that really has none."], "caution": "Some of these results are doubtful; see the notes after them.", "values": {"conductivity_W_per_m_K": null}, "structure": {"cell": {"a": 10.504, "b": 10.538, "c": 11.065}, "sites": [["Tl", "8f", 0.25, 0.25, 0.25], ["Pb", "4a", 0, 0, 0], ["Cu", "4b", 0, 0, 0.5], ["N", "8g", 0.3063, 0, 0], ["N", "8h", 0, 0.3061, 0], ["N", "8i", 0, 0, 0.2898], ["O", "16m", 0, 0.1009, 0.2302], ["O", "16n", 0.2457, 0, 0.0964], ["O", "16o", 0.1015, 0.2457, 0]], "relaxed_in": "r²SCAN", "starting_structure": "a measured one from the Crystallography Open Database"}, "ground_state": {"method": "r²SCAN", "program": "dft", "energy_above_hull_meV_per_atom": 130, "magnetic_order": "ferromagnetic", "kind_of_order_is_decided_in_this_method": false}, "notes_on_the_results": {"notes": ["The conductivity isn't settled, since at 600 K the calculated widths of its phonons are on average 79.4% of their frequencies, counting none as over 100%, and we trust this perturbation theory only up to 8%. Without four-phonon scattering, whose calculated rates are unsure once they are so high, the mean width would be 29.2%. The fitted force constants give no imaginary phonon.", "The solution itself came to 1.53 W/(m K), as a mean over directions. That and the figures below may be far off, and count as no values. In our tests, crystals that were too anharmonic mostly came out at 0.4 to 0.9 times their measured conductivities, but CuI at 4 times. The force constants were fitted to the forces in 62 randomly displaced supercells, with Born charges found by perturbation theory with PBEsol+U, on the crystal as relaxed in that, with a U of 7 eV on Cu.", "By direction, the solution came to 1.46 W/(m K) along a, 1.53 along b and 1.61 along c.", "The heat capacity is 2.57 MJ/(m³ K). In displacements as large as classical thermal motion's, the cubic forces are 22% of the harmonic ones. The strongest bonds set that figure, which says little of a loosely held atom. Over all the modes, most of which carry little heat, the phonons' widths are on average 79.4% of their frequencies, and would be 29.2% without four-phonon scattering. Four-phonon collisions make 63% of the scattering of those that carry the heat.", "Half of the heat is carried by phonons below 63 cm⁻¹, and nine tenths below 260, in a spectrum that reaches 1385 and whose widest gap runs from 845 to 1270. Half is carried by free paths of over 0.10 nm, in modes that hold 3.2% of the heat capacity. Half is carried by phonons that are faster than 1.4 km/s, and half by those that live longer than 0.08 ps. These medians follow whichever modes still carry the heat, so more scattering can raise them.", "By frequency, in steps of 50 cm⁻¹ from zero, the shares of the heat are 29, 29, 9, 15, 5 and 11%, with 3% above 300. By branch, counted from the lowest at each wavevector, the first 6 carry 2, 6, 1, 1, 2 and 2%, and the other 60 together 86%.", "These are the 8 modes with the largest shares of the heat on this mesh of 300 wavevectors, each with its number of equivalent wavevectors, its frequency, speed and lifetime, and their joint share: branch 2 at q = (1/5, 0, 0), ×2, 11 cm⁻¹, 1.6 km/s, 1.5 ps, 3.3%; branch 9 at q = (2/5, 1/5, 1/3), ×8, 59 cm⁻¹, 2.0 km/s, 0.13 ps, 1.7%; branch 8 at q = (1/5, 1/5, 2/3), ×8, 50 cm⁻¹, 2.2 km/s, 0.12 ps, 1.6%; branch 8 at q = (0, 1/5, 2/3), ×4, 48 cm⁻¹, 2.2 km/s, 0.22 ps, 1.5%; branch 9 at q = (1/5, 2/5, 1/3), ×8, 60 cm⁻¹, 2.0 km/s, 0.09 ps, 1.0%; branch 9 at q = (2/5, 2/5, 1/3), ×8, 64 cm⁻¹, 1.6 km/s, 0.14 ps, 1.0%; branch 8 at q = (3/5, 1/5, 0), ×4, 49 cm⁻¹, 1.9 km/s, 0.19 ps, 0.9%; branch 9 at q = (2/5, 1/5, 0), ×4, 58 cm⁻¹, 2.1 km/s, 0.16 ps, 0.9%. The modes nearest Γ also stand for the longer waves that the mesh misses, so their shares, and those of the lowest frequencies, depend on the mesh. The four-phonon rates are sampled at random, so the lifetime and share of a mode that is scattered mostly that way can be far off.", "It would be 4% higher without four-phonon scattering, the same with one isotope of each element, and the same by relaxation times, which treat every collision as resisting the flow. Tunnelling between modes gives 99% of it, or 1.5 W/(m K), which is left out of the shares of the heat above. In grains of 100 nm, whose walls scatter every phonon, it is 1.53 W/(m K), or 100% as much. That includes 1.5 W/(m K) of tunnelling, which was calculated again with the walls' scattering added to the modes' widths. Of the heat in those grains, tunnelling aside, half is carried below 63 cm⁻¹ and nine tenths below 260, and the lowest three branches carry 9%. With tunnelling, the conductivity within such a grain is 1.46 W/(m K) along a, 1.53 along b and 1.61 along c. Tunnelling isn't calculated again for the mean values without four-phonon scattering and with one isotope of each element, but is held at 1.5 W/(m K).", "By the fitted force constants, the lowest optical mode at Γ is 24 cm⁻¹, moving the atoms mostly along c, with 100% of its kinetic energy on Tl; and the lowest mode of the waves that double the cell, at the zone-boundary point q = (0, 1, 0), is 1 cm⁻¹, moving the atoms mostly along a, with 95% of its kinetic energy on Tl. Under 40 cm⁻¹ the fit can be off by tens of cm⁻¹, and can hide a weak instability. A mode can be low because its atoms are heavy, so these shares needn't show which atom is held most loosely.", "At 600 K its phonons are strongly damped. Heat then also shifts their frequencies, which is left out, and can change the value by a third or more. The widths and the four-phonon share may be too high, and the conductivity too low, since the crystal has stiff bonds, with phonons up to 1385 cm⁻¹, and where such bonds swing, as in a molecular ion, this method can overstate four-phonon scattering.", "A separate calculation of its harmonic spectrum, by frozen waves, found no imaginary mode at its own wavevectors.", "The remaining notes are on the crystal's structure and ground state.", "The crystal's relaxation began in space group Fm-3 with 22 atoms in the primitive cell, and didn't keep that symmetry.", "The magnetic order is undecided, since the lowest states are too close to rank with confidence. The spins lie 7.4 Å or more apart and hardly couple, so they would be paramagnetic at all but the lowest temperatures.", "Without a U, the gap in r²SCAN of a compound with moments on an open d shell can be several times too narrow."]}, "run_times": {"this_property": ["Drawing of randomly displaced supercells: 2 s on 4 vCPUs (AMD EPYC).", "r²SCAN single point, 68 runs (spin-polarised): from 30 s (66 atoms, 24 k-points) to 3.6 min (110 atoms, 30 k-points) on 16 vCPUs (AMD EPYC), summing to 1.9 h.", "PBEsol+U single point, 4 runs (22 atoms, spin-polarised): from 10 s to 14 s (both of those: 3×3×3 k-mesh) on 4 vCPUs (AMD EPYC), summing to 45 s.", "PBEsol+U single point (22 atoms, 128 k-points, spin-polarised): 13 s on 16 vCPUs (AMD EPYC).", "PBEsol+U search for the lowest filling of the orbitals, 2 runs (22 atoms, 2×2×2 k-mesh, spin-polarised, light settings): 10 to 46 s each on 4 vCPUs (AMD EPYC).", "PBEsol+U relaxation, 2 runs (22 atoms, spin-polarised): 13 s (5×5×5 k-mesh, 2 steps) and 21 s (4×4×4 k-mesh, 7 steps) on 16 vCPUs (AMD EPYC).", "PBEsol+U single point with band energies, 3 runs (22 atoms, 5×5×5 k-mesh, spin-polarised): from 14 s (bands at 10 k-points) to 22 s (bands at 90 k-points) on 16 vCPUs (AMD EPYC), summing to 51 s.", "PBEsol+U DFPT permittivity and Born charges with their ground state (22 atoms, 5×5×5 k-mesh, further k-points of its own for the field's response, spin-polarised): 3.1 min on 16 vCPUs (AMD EPYC).", "phono3py and FourPhonon, phonon Boltzmann transport with three-phonon scattering and randomly sampled four-phonon processes, after a fit of force constants to given forces (22 atoms, 300 three-phonon q-points): 3.6 min on 16 vCPUs (AMD EPYC).", "Together these used 32 vCPU-hours."]}}